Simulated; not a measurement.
{"formula": "CaI2", "space_group": "P-3m1", "property": "the gap in a hybrid whose exact exchange follows the crystal's screening at every distance", "method": {"name": "a range-separated dielectric-dependent hybrid, starting from the crystal as relaxed in r²SCAN+rVV10", "program": "dft", "run_in": "DD-RSH-CAM with spin–orbit coupling", "in_general": "DD-RSH-CAM (Chen et al., 2018, Phys. Rev. Materials 2, 073803) has full exact exchange at short range, and at long range a share 1/ε∞, by r²SCAN. Elements beyond Ni bring spin–orbit coupling, except beside some lanthanides. Zero-point motion is omitted. On 37 semiconductors without O or Cu, at measured cells, its mean error was 0.16 eV, and plain HSE06's 0.22. Many oxides' gaps are 0.5 to 1 eV too wide. The DFT code gives the permittivity, the screening and the levels. Our own scripts fit the range, and find the band edges, taking levels between the k-mesh's points from a like hybrid of shorter range."}, "structure": {"cell": {"a": 4.468, "c": 6.973}, "sites": [["Ca", "1a", 0, 0, 0], ["I", "2d", "1/3", "2/3", 0.2541]], "relaxed_in": "r²SCAN+rVV10", "starting_structure": "a calculated one from the Materials Project"}, "values": {"band_gap_by_DD-RSH-CAM_in_eV": 5.52, "excess_of_the_least_direct_gap_over_the_band_gap_by_DD-RSH-CAM_in_eV": 0.56, "electronic_permittivity_by_r²SCAN": 3.57, "inverse_range_of_the_screening_in_Å⁻¹": 1.17}, "notes_on_the_results": {"notes": ["The DFT code calculated the crystal as relaxed in r²SCAN+rVV10, with no atom moved, and made its orbitals self-consistent in the dielectric-dependent hybrid DD-RSH-CAM. Here its share of exact exchange falls from 100% at short range to 28.0% at long range, and the rest is PBE's. The share is half way down when two electrons are 0.41 Å apart.", "The share at long range is the inverse of the electronic permittivity, which by perturbation theory in r²SCAN is 3.57, the mean of the principal values 3.41, 3.66 and 3.66.", "The inverse range, μ = 1.17 Å⁻¹, is fitted to the screening, as calculated at 522 wavevectors in the random-phase approximation on r²SCAN's bands.", "Band gap in DD-RSH-CAM, with spin–orbit coupling: 5.52 eV, indirect, from Γ to M. The least direct gap is 6.09 eV, at Γ. Without the coupling the band gap is 5.84 eV."]}, "run_times": {"this_calculation": ["r²SCAN DFPT permittivity and Born charges with their ground state (3 atoms, 100 k-points, 144-point k-mesh for the field's response in a reduced basis): 79 s on 4 vCPUs (Intel Xeon).", "RPA@r²SCAN dielectric matrix at one q-point with its ground state (3 atoms, 9 k-points, 1,082 empty bands, 150 eV screening cutoff): 11 s on 16 vCPUs (Intel Xeon).", "DD-RSH-CAM single point (3 atoms, 75 k-points): 10 s on 16 vCPUs (AMD EPYC).", "DD-RSH-CAM's screened stand-in single point with band energies (3 atoms, 75 k-points, bands at 4 k-points): 22 s on 16 vCPUs (Intel Xeon).", "r²SCAN+SOC single point with band energies (3 atoms, 75 k-points, with a search for the band edges over many further k-points): 19 s on 16 vCPUs (Intel Xeon).", "DD-RSH-CAM+SOC single point (3 atoms, 75 k-points): 41 s on 16 vCPUs (Intel Xeon).", "DD-RSH-CAM's screened stand-in+SOC single point with band energies (3 atoms, 75 k-points, bands at 1 k-point): 67 s on 16 vCPUs (AMD EPYC).", "Together these used 51 vCPU-minutes."]}}